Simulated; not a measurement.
{"series": "A molecule parts over two of the surface's atoms (the etchant: HF; the surface: amorphous Al₂O₃ with 7.2 OH per nm²; the atoms to which its halves are drawn: Al and OH)", "what_changes": "the proton's relay", "about": "These values are gathered from the members' own records, and the series may have further members that aren't given here. A pair of members is compared in the methods that have both. The methods disagree on it if two put it in opposite orders, each by more than any stated margin, and it's otherwise too close to tell if one is within that margin. Signs are counted likewise. A percentage is null where the mean size is within the margin. Agreement between methods doesn't show that they're right.", "quantities": [{"quantity": "the barrier from the lowest earlier minimum on the surface to the saddle, in eV", "methods_and_checks": ["Plane-wave PAW DFT on slabs in the DFT code, with no zero-point terms. A learned potential proposed the structures, r²SCAN+rVV10 converged them, and any other method is a single point on those. This sort of step hasn't been checked against measurements. Where 17 saddles from the same search were set against experiments, mostly for small molecules on silicon and metals, r²SCAN+rVV10's energy from the gas was off by 0.38 eV on average (70% of their mean size), and too low in 16. RPBE has no dispersion term, so can put a state that dispersion binds, as it does a large adsorbed molecule, far too high. The methods' agreement is therefore also counted without it."], "members": [{"member": "HF", "note": "Its own record lists a doubt. DFT also found a path with no barrier, whose end or products lie higher.", "r²SCAN+rVV10": 0.41, "HSE06-D3(BJ)": 0.49, "rev-vdW-DF2": 0.41, "RPBE": 0.45, "ωB97M-V": 0.42}, {"member": "H₂O", "note": "Its own record lists a doubt. DFT also found a path with no barrier, whose end or products lie higher.", "r²SCAN+rVV10": 0.48, "HSE06-D3(BJ)": 0.48, "rev-vdW-DF2": 0.51, "RPBE": 0.36, "ωB97M-V": 0.44}, {"member": "NH₃", "note": "Its own record lists a doubt.", "r²SCAN+rVV10": 0.34, "HSE06-D3(BJ)": 0.36, "rev-vdW-DF2": 0.34, "RPBE": 0.21, "ωB97M-V": 0.32}, {"member": "none", "note": "Its own record lists a doubt.", "r²SCAN+rVV10": 0.24, "HSE06-D3(BJ)": 0.32, "rev-vdW-DF2": 0.32, "RPBE": 0.46, "ωB97M-V": 0.3}], "agreement": {"margin": 0.03, "all methods but RPBE": {"on_each_member's_sign": {"agree": 4, "disagree": 0}, "on_each_pair's_order": {"agree": 4, "disagree": 0, "too_close_to_tell": 2}}, "all methods": {"on_each_member's_sign": {"agree": 4, "disagree": 0}, "on_each_pair's_order": {"agree": 2, "disagree": 3, "too_close_to_tell": 1}}, "HSE06-D3(BJ) against r²SCAN+rVV10": {"on_each_member's_sign": {"agree": 4, "disagree": 0}, "on_each_pair's_order": {"agree": 5, "disagree": 0, "too_close_to_tell": 1}, "mean_difference": 0.045, "mean_absolute_difference_as_percent_of_the_mean_size": 12.2, "mean_absolute_difference_in_changes_between_members_as_percent_of_their_mean_size": 38.0}, "rev-vdW-DF2 against r²SCAN+rVV10": {"on_each_member's_sign": {"agree": 4, "disagree": 0}, "on_each_pair's_order": {"agree": 5, "disagree": 0, "too_close_to_tell": 1}, "mean_difference": 0.0275, "mean_absolute_difference_as_percent_of_the_mean_size": 7.5, "mean_absolute_difference_in_changes_between_members_as_percent_of_their_mean_size": 34.2}, "ωB97M-V against r²SCAN+rVV10": {"on_each_member's_sign": {"agree": 4, "disagree": 0}, "on_each_pair's_order": {"agree": 4, "disagree": 0, "too_close_to_tell": 2}, "mean_difference": 0.0025, "mean_absolute_difference_as_percent_of_the_mean_size": 8.8, "mean_absolute_difference_in_changes_between_members_as_percent_of_their_mean_size": 41.8}, "RPBE against r²SCAN+rVV10": {"on_each_member's_sign": {"agree": 4, "disagree": 0}, "on_each_pair's_order": {"agree": 2, "disagree": 3, "too_close_to_tell": 1}, "mean_difference": 0.0025, "mean_absolute_difference_as_percent_of_the_mean_size": 34.7, "mean_absolute_difference_in_changes_between_members_as_percent_of_their_mean_size": 153.2}}}, {"quantity": "the largest rise on the whole way from the reactants to the products, any desorption included, in eV", "methods_and_checks": ["Plane-wave PAW DFT on slabs in the DFT code, with no zero-point terms. A learned potential proposed the structures, r²SCAN+rVV10 converged them, and any other method is a single point on those. This sort of step hasn't been checked against measurements. Where 17 saddles from the same search were set against experiments, mostly for small molecules on silicon and metals, r²SCAN+rVV10's energy from the gas was off by 0.38 eV on average (70% of their mean size), and too low in 16. RPBE has no dispersion term, so can put a state that dispersion binds, as it does a large adsorbed molecule, far too high. The methods' agreement is therefore also counted without it."], "members": [{"member": "HF", "note": "Its own record lists a doubt. DFT also found a path with no barrier, whose end or products lie higher. It includes the relay's own desorption.", "r²SCAN+rVV10": 1.13, "HSE06-D3(BJ)": 0.99, "rev-vdW-DF2": 0.96, "RPBE": 0.45, "ωB97M-V": 1.02}, {"member": "H₂O", "note": "Its own record lists a doubt. DFT also found a path with no barrier, whose end or products lie higher. It includes the relay's own desorption. In r²SCAN+rVV10 its surface after the step lies 0.21 eV above the lowest product found, so a better way to the gas may need up to that much less.", "r²SCAN+rVV10": 1.15, "HSE06-D3(BJ)": 1.02, "rev-vdW-DF2": 1.02, "RPBE": 0.36, "ωB97M-V": 0.95}, {"member": "NH₃", "note": "Its own record lists a doubt. It includes the relay's own desorption.", "r²SCAN+rVV10": 1.2, "HSE06-D3(BJ)": 1.06, "rev-vdW-DF2": 1.05, "RPBE": 0.24, "ωB97M-V": 1.07}, {"member": "none", "note": "Its own record lists a doubt. In r²SCAN+rVV10 its surface after the step lies 0.70 eV above the lowest product found, so a better way to the gas may need up to that much less.", "r²SCAN+rVV10": 0.96, "HSE06-D3(BJ)": 0.9, "rev-vdW-DF2": 1.09, "RPBE": 1.09, "ωB97M-V": 0.94}], "agreement": {"margin": 0.03, "all methods but RPBE": {"on_each_member's_sign": {"agree": 4, "disagree": 0}, "on_each_pair's_order": {"agree": 1, "disagree": 4, "too_close_to_tell": 1}}, "all methods": {"on_each_member's_sign": {"agree": 4, "disagree": 0}, "on_each_pair's_order": {"agree": 0, "disagree": 6}}, "HSE06-D3(BJ) against r²SCAN+rVV10": {"on_each_member's_sign": {"agree": 4, "disagree": 0}, "on_each_pair's_order": {"agree": 5, "disagree": 0, "too_close_to_tell": 1}, "mean_difference": -0.117, "mean_absolute_difference_as_percent_of_the_mean_size": 10.6, "mean_absolute_difference_in_changes_between_members_as_percent_of_their_mean_size": 33.8}, "rev-vdW-DF2 against r²SCAN+rVV10": {"on_each_member's_sign": {"agree": 4, "disagree": 0}, "on_each_pair's_order": {"agree": 1, "disagree": 3, "too_close_to_tell": 2}, "mean_difference": -0.08, "mean_absolute_difference_as_percent_of_the_mean_size": 13.1, "mean_absolute_difference_in_changes_between_members_as_percent_of_their_mean_size": 124.3}, "ωB97M-V against r²SCAN+rVV10": {"on_each_member's_sign": {"agree": 4, "disagree": 0}, "on_each_pair's_order": {"agree": 4, "disagree": 0, "too_close_to_tell": 2}, "mean_difference": -0.115, "mean_absolute_difference_as_percent_of_the_mean_size": 10.4, "mean_absolute_difference_in_changes_between_members_as_percent_of_their_mean_size": 75.7}, "RPBE against r²SCAN+rVV10": {"on_each_member's_sign": {"agree": 4, "disagree": 0}, "on_each_pair's_order": {"agree": 0, "disagree": 5, "too_close_to_tell": 1}, "mean_difference": -0.575, "mean_absolute_difference_as_percent_of_the_mean_size": 57.7, "mean_absolute_difference_in_changes_between_members_as_percent_of_their_mean_size": 456.8}}}, {"quantity": "the saddle's energy from the gas, in eV", "methods_and_checks": ["Plane-wave PAW DFT on slabs in the DFT code, with no zero-point terms. A learned potential proposed the structures, r²SCAN+rVV10 converged them, and any other method is a single point on those. This sort of step hasn't been checked against measurements. Where 17 saddles from the same search were set against experiments, mostly for small molecules on silicon and metals, r²SCAN+rVV10's energy from the gas was off by 0.38 eV on average (70% of their mean size), and too low in 16. RPBE has no dispersion term, so can put a state that dispersion binds, as it does a large adsorbed molecule, far too high. The methods' agreement is therefore also counted without it."], "members": [{"member": "HF", "note": "Its own record lists a doubt. DFT also found a path with no barrier, whose end or products lie higher.", "r²SCAN+rVV10": -1.3, "HSE06-D3(BJ)": -1.12, "rev-vdW-DF2": -1.15, "RPBE": -0.62, "ωB97M-V": -1.08}, {"member": "H₂O", "note": "Its own record lists a doubt. DFT also found a path with no barrier, whose end or products lie higher.", "r²SCAN+rVV10": -1.18, "HSE06-D3(BJ)": -1.02, "rev-vdW-DF2": -1.0, "RPBE": -0.37, "ωB97M-V": -0.99}, {"member": "NH₃", "note": "Its own record lists a doubt.", "r²SCAN+rVV10": -1.38, "HSE06-D3(BJ)": -1.25, "rev-vdW-DF2": -1.27, "RPBE": -0.62, "ωB97M-V": -1.21}, {"member": "none", "note": "Its own record lists a doubt.", "r²SCAN+rVV10": -0.75, "HSE06-D3(BJ)": -0.63, "rev-vdW-DF2": -0.58, "RPBE": -0.16, "ωB97M-V": -0.6}], "agreement": {"margin": 0.03, "all methods but RPBE": {"on_each_member's_sign": {"agree": 4, "disagree": 0}, "on_each_pair's_order": {"agree": 6, "disagree": 0}}, "all methods": {"on_each_member's_sign": {"agree": 4, "disagree": 0}, "on_each_pair's_order": {"agree": 5, "disagree": 0, "too_close_to_tell": 1}}, "HSE06-D3(BJ) against r²SCAN+rVV10": {"on_each_member's_sign": {"agree": 4, "disagree": 0}, "on_each_pair's_order": {"agree": 6, "disagree": 0}, "mean_difference": 0.147, "mean_absolute_difference_as_percent_of_the_mean_size": 12.8, "mean_absolute_difference_in_changes_between_members_as_percent_of_their_mean_size": 10.4}, "rev-vdW-DF2 against r²SCAN+rVV10": {"on_each_member's_sign": {"agree": 4, "disagree": 0}, "on_each_pair's_order": {"agree": 6, "disagree": 0}, "mean_difference": 0.152, "mean_absolute_difference_as_percent_of_the_mean_size": 13.2, "mean_absolute_difference_in_changes_between_members_as_percent_of_their_mean_size": 11.4}, "ωB97M-V against r²SCAN+rVV10": {"on_each_member's_sign": {"agree": 4, "disagree": 0}, "on_each_pair's_order": {"agree": 6, "disagree": 0}, "mean_difference": 0.182, "mean_absolute_difference_as_percent_of_the_mean_size": 15.8, "mean_absolute_difference_in_changes_between_members_as_percent_of_their_mean_size": 11.4}, "RPBE against r²SCAN+rVV10": {"on_each_member's_sign": {"agree": 4, "disagree": 0}, "on_each_pair's_order": {"agree": 5, "disagree": 0, "too_close_to_tell": 1}, "mean_difference": 0.71, "mean_absolute_difference_as_percent_of_the_mean_size": 61.6, "mean_absolute_difference_in_changes_between_members_as_percent_of_their_mean_size": 36.8}}}, {"quantity": "the adsorption energy, in eV", "methods_and_checks": ["Plane-wave PAW DFT on slabs in the DFT code, with no zero-point terms. A learned potential proposed the structures, r²SCAN+rVV10 converged them, and any other method is a single point on those. This sort of step hasn't been checked against measurements. Where 17 saddles from the same search were set against experiments, mostly for small molecules on silicon and metals, r²SCAN+rVV10's energy from the gas was off by 0.38 eV on average (70% of their mean size), and too low in 16. RPBE has no dispersion term, so can put a state that dispersion binds, as it does a large adsorbed molecule, far too high. The methods' agreement is therefore also counted without it."], "members": [{"member": "HF", "note": "Its own record lists a doubt.", "HSE06-D3(BJ)": -1.61, "rev-vdW-DF2": -1.57, "RPBE": -1.07, "ωB97M-V": -1.5}, {"member": "H₂O", "note": "Its own record lists a doubt.", "HSE06-D3(BJ)": -1.5, "rev-vdW-DF2": -1.51, "RPBE": -0.73, "ωB97M-V": -1.43}, {"member": "NH₃", "note": "Its own record lists a doubt.", "HSE06-D3(BJ)": -1.61, "rev-vdW-DF2": -1.6, "RPBE": -0.83, "ωB97M-V": -1.52}, {"member": "none", "note": "Its own record lists a doubt.", "r²SCAN+rVV10": -0.99, "HSE06-D3(BJ)": -0.95, "rev-vdW-DF2": -0.9, "RPBE": -0.62, "ωB97M-V": -0.9}]}, {"quantity": "the reaction energy, in eV", "methods_and_checks": ["Plane-wave PAW DFT on slabs in the DFT code, with no zero-point terms. A learned potential proposed the structures, r²SCAN+rVV10 converged them, and any other method is a single point on those. This sort of step hasn't been checked against measurements. Where 17 saddles from the same search were set against experiments, mostly for small molecules on silicon and metals, r²SCAN+rVV10's energy from the gas was off by 0.38 eV on average (70% of their mean size), and too low in 16. RPBE has no dispersion term, so can put a state that dispersion binds, as it does a large adsorbed molecule, far too high. The methods' agreement is therefore also counted without it. A relay comes back unchanged, so it can't change this energy. Any differences here only show which forms of the surface and the product each case's search found."], "members": [{"member": "HF", "note": "Its own record lists a doubt. It's to the lowest product found, which is at another bond or site than the path. The path's own is -0.66 eV in r²SCAN+rVV10.", "r²SCAN+rVV10": -0.73, "HSE06-D3(BJ)": -0.68, "rev-vdW-DF2": -0.68, "RPBE": -0.76, "ωB97M-V": -0.7}, {"member": "H₂O", "note": "Its own record lists a doubt. It's to the lowest product found, which is at another bond or site than the path. The path's own is -0.52 eV in r²SCAN+rVV10.", "r²SCAN+rVV10": -0.73, "HSE06-D3(BJ)": -0.69, "rev-vdW-DF2": -0.68, "RPBE": -0.76, "ωB97M-V": -0.7}, {"member": "NH₃", "note": "Its own record lists a doubt. It's to the lowest product found, which is at another bond or site than the path. The path's own is -0.66 eV in r²SCAN+rVV10. The lowest product also has Al83–O109 formed, which its energy includes.", "r²SCAN+rVV10": -0.73, "HSE06-D3(BJ)": -0.69, "rev-vdW-DF2": -0.68, "RPBE": -0.75, "ωB97M-V": -0.7}, {"member": "none", "note": "Its own record lists a doubt. It's to the lowest product found, which is at another bond or site than the path. The path's own is -0.03 eV in r²SCAN+rVV10.", "r²SCAN+rVV10": -0.73, "HSE06-D3(BJ)": -0.68, "rev-vdW-DF2": -0.68, "RPBE": -0.76, "ωB97M-V": -0.7}], "agreement": {"margin": 0.03, "all methods but RPBE": {"on_each_member's_sign": {"agree": 4, "disagree": 0}, "on_each_pair's_order": {"agree": 0, "disagree": 0, "too_close_to_tell": 6}}, "all methods": {"on_each_member's_sign": {"agree": 4, "disagree": 0}, "on_each_pair's_order": {"agree": 0, "disagree": 0, "too_close_to_tell": 6}}, "HSE06-D3(BJ) against r²SCAN+rVV10": {"on_each_member's_sign": {"agree": 4, "disagree": 0}, "on_each_pair's_order": {"agree": 0, "disagree": 0, "too_close_to_tell": 6}, "mean_difference": 0.045, "mean_absolute_difference_as_percent_of_the_mean_size": 6.2, "mean_absolute_difference_in_changes_between_members_as_percent_of_their_mean_size": null}, "rev-vdW-DF2 against r²SCAN+rVV10": {"on_each_member's_sign": {"agree": 4, "disagree": 0}, "on_each_pair's_order": {"agree": 0, "disagree": 0, "too_close_to_tell": 6}, "mean_difference": 0.05, "mean_absolute_difference_as_percent_of_the_mean_size": 6.8, "mean_absolute_difference_in_changes_between_members_as_percent_of_their_mean_size": null}, "ωB97M-V against r²SCAN+rVV10": {"on_each_member's_sign": {"agree": 4, "disagree": 0}, "on_each_pair's_order": {"agree": 0, "disagree": 0, "too_close_to_tell": 6}, "mean_difference": 0.03, "mean_absolute_difference_as_percent_of_the_mean_size": 4.1, "mean_absolute_difference_in_changes_between_members_as_percent_of_their_mean_size": null}, "RPBE against r²SCAN+rVV10": {"on_each_member's_sign": {"agree": 4, "disagree": 0}, "on_each_pair's_order": {"agree": 0, "disagree": 0, "too_close_to_tell": 6}, "mean_difference": -0.0275, "mean_absolute_difference_as_percent_of_the_mean_size": 3.8, "mean_absolute_difference_in_changes_between_members_as_percent_of_their_mean_size": null}}}]}